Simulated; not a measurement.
{"formula": "Mg2Ir5Si3", "space_group": "Cmc2_1", "property": "plasma frequency and Fermi velocity", "method": {"name": "r²SCAN", "program": "The DFT code and BoltzTraP2 26.3.1", "known_error": "In our tests on 28 metals, its plasma frequencies missed the measured ones by 13% in the median and were mostly too high, most of all in the magnets Fe and FeSn, at 1.7 and 2.6 times the measured."}, "notes": ["BoltzTraP2 interpolated the bands from 936 irreducible k-points. The sums over the Fermi surface are at 300 K, without spin–orbit coupling. The plasma frequency is Drude's, unscreened. All electrons are taken to have one mean free path λ, which isn't calculated. Correlations that make electrons heavier are left out."], "values": {"plasma_frequency_eV": 2.48, "rms_fermi_velocity_1e5_m_per_s": 3.07, "resistivity_times_mean_free_path_1e-16_ohm_m2": 27.6, "lowest_plasma_frequency_eV": 1.94, "highest_plasma_frequency_eV": 2.91, "resistivity_times_mean_free_path_along_best_axis_1e-16_ohm_m2": 22.3, "resistivity_times_mean_free_path_along_worst_axis_1e-16_ohm_m2": 36.3}, "structure": {"cell": {"a": 3.975, "b": 24.11, "c": 6.02}, "sites": [["Mg", "4a", 0, 0.0155, 0], ["Mg", "4a", 0, 0.3319, 0.0335], ["Ir", "4a", 0, 0.0941, 0.3537], ["Ir", "4a", 0, 0.204, 0.8225], ["Ir", "4a", 0, 0.2061, 0.272], ["Ir", "4a", 0, 0.3705, 0.5365], ["Ir", "4a", 0, 0.4463, 0.1752], ["Si", "4a", 0, 0.1066, 0.7649], ["Si", "4a", 0, 0.2737, 0.5485], ["Si", "4a", 0, 0.4571, 0.7859]], "relaxed_in": "r²SCAN", "starting_structure": "a calculated one from the Alexandria database"}, "ground_state": {"method": "r²SCAN", "program": "dft", "energy_above_hull_meV_per_atom": 62, "magnetic_order": "none"}, "notes_on_the_results": {"notes": ["The plasma frequency is 2.91 eV along a, 2.49 along c and 1.94 along b, with a root mean square of 2.48. On their own k-mesh, these sums have 0.36 states per eV and atom at the Fermi level.", "The resistivity times λ is 22.3 × 10⁻¹⁶ Ω m² along a, 27.6 along c and 36.3 along b, with a harmonic mean of 27.6."]}, "run_times": {"this_property": ["r²SCAN single point with band energies, 8 runs (20 atoms, 160 k-points): from 22 s (bands at 68 k-points) to 90 s (bands at 468 k-points) on 16 vCPUs (AMD EPYC), summing to 7.5 min.", "BoltzTraP2, band interpolation and Boltzmann transport, 4 runs (20 atoms, 7 bands): from 3 s (68 irreducible k-points) to 5 s (936 irreducible k-points) on 4 vCPUs (AMD EPYC), summing to 14 s.", "Together these used 2.0 vCPU-hours."]}}